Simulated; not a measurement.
{"formula": "Ta4FeGe3", "space_group": "I4/mcm", "property": "orbital make-up of the electronic states", "method": {"name": "r²SCAN, with Löwdin's projections of the states", "program": "our DFT code", "known_error": "In our tests on 61 crystals, our DFT code and VASP agreed within 0.05 eV on a centre and 1 point on a share nine times in ten, but another choice of orbitals often changes a share by 10 to 60% of itself, and typically moves a centre by 0.1 eV, or by 0.3 for an early metal's d and 0.7 for a metal's p."}, "notes": ["Our DFT code projects the states on free atoms' orbitals, made orthogonal by Löwdin's method, and our own script averages over energy, so counts and shares are approximate.", "A shell's centre is the mean energy of the middle 80% of its filled states, over all its element's atoms, and its marks are the means around their 10% and 90% points. Its count includes its share of the bonds, so a formally empty shell has one too.", "Energies are from the Fermi level, and states are counted down to −12 eV, or −17 for Ta 5d, Ge 4s and Ge 4p. A shell may have gaps between its marks, so its centre is a mean and needn't be a level. Weight in a distant band can pull a mark far out, and the centre too.", "Densities of states are of both spins, and are converged to about 5%, except beside narrow peaks and in dips. Those at the Fermi level are averaged over about 0.1 eV, so beside a steep edge they take in its tail.", "The rest of the states lies in shells that aren't named, such as most elements' outer s, or in no orbital, as between the atoms. Most metals' empty p shells aren't projected on, so their neighbours' counts and shares take in part of that weight.", "These states are calculated without spin–orbit coupling, which would split Ta 5d.", "The remaining notes are on the crystal's structure and ground state.", "r²SCAN puts the magnetic metals Cr, Fe and Co too low in energy beside many of their compounds, so one that has been made can seem unstable, most of all where that element is among its competing phases.", "r²SCAN can give a metal moments that are too large, or that the real one lacks, and can choose the wrong order."], "caution": "The crystal's structure or ground state is in some doubt; see the notes after the results.", "values": {"filled_shells": {"Ta 5d": {"electrons_per_atom": 4.2, "centre_eV": -2.7, "lower_mark_eV": -6.7, "upper_mark_eV": -0.7}, "Fe 3d": {"electrons_per_atom": 6.7, "centre_eV": -3.06, "lower_mark_eV": -4.8, "upper_mark_eV": -1.0}, "Ge 4s": {"electrons_per_atom": 1.3, "centre_eV": -10.06, "lower_mark_eV": -12.3, "upper_mark_eV": -5.7}, "Ge 4p": {"electrons_per_atom": 3.0, "centre_eV": -4.35, "lower_mark_eV": -7.4, "upper_mark_eV": -2.0}}, "states_at_the_fermi_level_per_eV_per_atom": 0.42, "mean_states_per_eV_per_atom_in_ranges_from_the_fermi_level": {"−1.5 to 0 eV": 0.57, "−0.3 to 0 eV": 0.38, "0 to 0.3 eV": 0.48, "0 to 1.5 eV": 0.54}, "shares_at_the_fermi_level_percent": {"Ta 5d": 64, "Fe 3d": 19, "Ge 4p": 9, "Ge 4s": 1, "the rest": 7}, "states_at_the_fermi_level_per_eV_per_atom_of_its_element": {"Ta 5d": 0.53, "Fe 3d": 0.62, "Ge 4s": 0.009, "Ge 4p": 0.1}}, "structure": {"cell": {"a": 10.07, "c": 4.959}, "sites": [["Ta", "16k", 0.0808, 0.2203, 0], ["Fe", "4b", 0, 0.5, 0.25], ["Ge", "4a", 0, 0, 0.25], ["Ge", "8h", 0.1572, 0.6572, 0]], "relaxed_in": "r²SCAN", "starting_structure": "a calculated one from the Alexandria database"}, "ground_state": {"method": "r²SCAN", "program": "our DFT code", "energy_above_hull_meV_per_atom": 41, "magnetic_order": "ferromagnetic", "kind_of_order_is_decided_in_this_method": false}, "notes_on_the_results": {"notes": ["Within 1.5 eV of the Fermi level the density of states, per eV and atom and averaged over about 0.1 eV, is highest (0.80) at the upper end of that range. Within 1.5 eV of the Fermi level it is lowest (0.37) at −0.15 eV.", "The remaining notes are on the crystal's structure and ground state.", "The magnetic order is undecided, since the lowest states are too close to rank with confidence."]}, "run_times": {"this_property": ["Our DFT code, r²SCAN single point with density of states (16 atoms, 8×8×8 k-mesh, 15×15×15 k-mesh for the density of states, spin-polarised): 93 s on 16 vCPUs (AMD EPYC)."]}}